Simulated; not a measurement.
{"formula": "Cu2In2O5", "space_group": "Pna2_1", "property": "lattice thermal conductivity", "of": {"temperature_K": 300}, "method": {"name": "the phonons' Boltzmann equation with three-phonon, four-phonon and isotope scattering but none by spins, and wave-like tunnelling between branches, on forces from r²SCAN", "program": "The DFT code, phono3py 4.13 and FourPhonon 1.3, with our own scripts for the force constants", "known_error": "Our test against measurement left out runs that failed such a check."}, "notes": ["The forces are those of the antiferromagnetic state that was calculated, at 0 K. Heat that the spins carry is left out, and so is their scattering of phonons. That scattering would lower the lattice's part, above all where the spins are disordered. In our test at 300 K, MnF₂, MnO and MnTe, and NiO and Fe₂O₃ with a U, came out at 0.7 to 1.4 times their measured conductivities, but Cr₂O₃ at 3.4 times.", "The crystal is taken as perfectly ordered, and any mixing of its elements on one kind of site, as in a solid solution, would usually lower the conductivity, and greatly if their masses differ widely.", "An element's sites are numbered in the order in which the structure lists them.", "Wavevectors q are in the reciprocal axes of the conventional cell.", "The remaining notes are on the crystal's structure and ground state.", "r²SCAN can choose the wrong magnetic order, or give one to a crystal that really has none."], "caution": "Some of these results are doubtful; see the notes after them.", "values": {"conductivity_W_per_m_K": null}, "structure": {"cell": {"a": 10.577, "b": 3.296, "c": 12.3}, "sites": [["Cu", "4a", 0.0095, 0.1627, 0], ["Cu", "4a", 0.24, 0.3471, 0.1062], ["In", "4a", 0.0384, 0.291, 0.7181], ["In", "4a", 0.2116, 0.2888, 0.3885], ["O", "4a", 0.071, 0.2112, 0.1503], ["O", "4a", 0.0775, 0.7758, 0.3594], ["O", "4a", 0.1244, 0.1897, 0.5528], ["O", "4a", 0.1724, 0.7915, 0.7467], ["O", "4a", 0.1787, 0.2955, 0.9557]], "relaxed_in": "r²SCAN", "starting_structure": "a measured one from the Crystallography Open Database"}, "ground_state": {"method": "r²SCAN", "program": "dft", "energy_above_hull_meV_per_atom": 25, "magnetic_order": "antiferromagnetic"}, "notes_on_the_results": {"notes": ["The conductivity isn't settled, since the mesh of phonons is too coarse for it.", "The solution itself came to 11.4 W/(m K), as a mean over directions. That and the figures below may be far off, and count as no values. The force constants were fitted to the forces in 70 randomly displaced supercells, with Born charges found by perturbation theory with PBEsol+U, on the crystal as relaxed in that, with a U of 7 eV on Cu.", "By direction, the solution came to 9.00 W/(m K) along a, 14.4 along b and 10.7 along c.", "The heat capacity is 2.78 MJ/(m³ K). In displacements as large as classical thermal motion's, the cubic forces are 18% of the harmonic ones. The strongest bonds set that figure, which says little of a loosely held atom. Over all the modes, most of which carry little heat, the phonons' widths are on average 1.3% of their frequencies. Four-phonon collisions make 4% of the scattering of those that carry the heat.", "Half of the heat is carried by phonons below 54 cm⁻¹, and nine tenths below 133, in a spectrum that reaches 633. Half is carried by free paths of over 120 nm, in modes that hold 0.59% of the heat capacity. Half is carried by phonons that are faster than 2.8 km/s, and half by those that live longer than 33 ps. These medians follow whichever modes still carry the heat, so more scattering can raise them.", "By frequency, 25% of the heat is carried below 40 cm⁻¹, and from there, in steps of 20 cm⁻¹, the shares are 32, 18, 9, 4, 3, 2 and 2%, with 5% above 180. By branch, counted from the lowest at each wavevector, the first 6 carry 25, 25, 12, 6, 7 and 2%, and the other 102 together 23%.", "These are the 8 modes with the largest shares of the heat on this mesh of 117 wavevectors, each with its number of equivalent wavevectors, its frequency, speed and lifetime, and their joint share: branch 3 at q = (0, 1/13, 0), ×2, 43 cm⁻¹, 5.2 km/s, 92 ps, 5.5%; branch 2 at q = (1/3, 1/13, 1/3), ×8, 49 cm⁻¹, 2.8 km/s, 64 ps, 4.6%; branch 2 at q = (0, 1/13, 0), ×2, 22 cm⁻¹, 2.8 km/s, 260 ps, 4.5%; branch 1 at q = (0, 0, 1/3), ×2, 26 cm⁻¹, 2.8 km/s, 190 ps, 4.3%; branch 1 at q = (1/3, 1/13, 0), ×4, 40 cm⁻¹, 3.1 km/s, 76 ps, 3.9%; branch 5 at q = (0, 1/13, 1/3), ×4, 67 cm⁻¹, 4.4 km/s, 33 ps, 3.0%; branch 1 at q = (1/3, 1/13, 1/3), ×8, 46 cm⁻¹, 2.9 km/s, 34 ps, 2.6%; branch 1 at q = (0, 1/13, 1/3), ×4, 35 cm⁻¹, 3.1 km/s, 54 ps, 2.4%. The modes nearest Γ also stand for the longer waves that the mesh misses, so their shares, and those of the lowest frequencies, depend on the mesh.", "It would be 4% higher without four-phonon scattering, 1% higher with one isotope of each element, and the same by relaxation times, which treat every collision as resisting the flow. Tunnelling between modes gives 5% of it, or 0.53 W/(m K), which is left out of the shares of the heat above. Our own correction for the longest sound waves, which phono3py's mesh samples poorly, gives 18% of the conductivity. In grains of 100 nm, whose walls scatter every phonon, it is 5.77 W/(m K), or 51% as much. That includes 0.54 W/(m K) of tunnelling, which was calculated again with the walls' scattering added to the modes' widths. Of the heat in those grains, tunnelling aside, half is carried below 75 cm⁻¹ and nine tenths below 177, and the lowest three branches carry 41%. With tunnelling, the conductivity within such a grain is 4.91 W/(m K) along a, 7.27 along b and 5.12 along c. Tunnelling isn't calculated again for the mean values without four-phonon scattering and with one isotope of each element, but is held at 0.53 W/(m K).", "By the fitted force constants, the lowest optical mode at Γ is 67 cm⁻¹, moving the atoms mostly along b, with 53% of its kinetic energy on In (43% on In2 and 10% on In1), 34% on Cu (20% on Cu1 and 14% on Cu2) and 13% on O; and the lowest mode of the waves that double the cell, at q = (1/2, 0, 0), is 35 cm⁻¹, moving the atoms mostly along b, with 55% of its kinetic energy on In (28% on In1 and 27% on In2), 27% on Cu (14% on Cu1 and 13% on Cu2) and 18% on O. Under 40 cm⁻¹ the fit can be off by tens of cm⁻¹, and can hide a weak instability. A mode can be low because its atoms are heavy, so these shares needn't show which atom is held most loosely.", "A separate calculation of its harmonic spectrum, by frozen waves, found no imaginary mode at its own wavevectors.", "The remaining notes are on the crystal's structure and ground state.", "Without a U, the gap in r²SCAN of a compound with moments on an open d shell can be several times too narrow."]}, "run_times": {"this_property": ["Drawing of randomly displaced supercells: 4 s on 4 vCPUs (Intel Xeon).", "r²SCAN single point, 74 runs (spin-polarised): from 41 s (108 atoms, 2×2×2 k-mesh) to 5.0 min (180 atoms, 2×2×2 k-mesh) on 16 vCPUs (AMD EPYC), summing to 2.7 h.", "PBEsol+U single point, 2 runs (36 atoms, 24 k-points, spin-polarised): 78 to 81 s each on 4 vCPUs (AMD EPYC).", "PBEsol+U single point (36 atoms, 108 k-points, spin-polarised): 72 s on 16 vCPUs (AMD EPYC).", "PBEsol+U search for the lowest filling of the orbitals (36 atoms, 6 k-points, spin-polarised, light settings): 47 s on 4 vCPUs (AMD EPYC).", "PBEsol+U relaxation (36 atoms, 24 k-points, spin-polarised, 6 steps): 53 s on 16 vCPUs (AMD EPYC).", "PBEsol+U single point with band energies, 2 runs (36 atoms, 108 k-points, spin-polarised): 74 s (bands at 10 k-points) and 1.7 min (bands at 56 k-points) on 16 vCPUs (AMD EPYC).", "PBEsol+U DFPT permittivity and Born charges with their ground state (36 atoms, 56 k-points, 224-point k-mesh for the field's response in a reduced basis, spin-polarised): 19 min on 32 vCPUs (AMD EPYC).", "phono3py and FourPhonon, phonon Boltzmann transport with three-phonon scattering and randomly sampled four-phonon processes, after a fit of force constants to given forces (36 atoms, 117 three-phonon q-points): 13 min on 16 vCPUs (AMD EPYC).", "Together these used 59 vCPU-hours."]}}